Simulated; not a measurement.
{"formula": "LaCu4P3", "space_group": "P4/nmm", "property": "electric field gradients and quadrupole couplings", "method": {"name": "r²SCAN", "program": "dft", "known_error": "In our tests on 74 crystals, 83 quadrupole couplings of various elements lay typically 10% from the measured ones, and within 25% four times in five, though small ones can be far off."}, "notes": ["The gradients are for atoms at rest. Vzz is the tensor's principal value of largest size. A coupling is the size of eQVzz/h, for the isotope's tabulated quadrupole moment Q (Stone, IAEA, INDC(NDS)-0833, 2021). A site's number counts its element's sites in the structure's order."], "caution": "Some of these results are doubtful; see the notes after them.", "values": {"sites": {"La": {"Vzz_1e21_V_per_m2": -0.23, "asymmetry": 0.0, "isotope": "139La", "quadrupole_coupling_size_MHz": 1.17, "highest_NQR_line_MHz": 0.251}, "Cu": {"Vzz_1e21_V_per_m2": -1.14, "asymmetry": 0.88, "Vzz_axis": "towards a neighbouring P", "isotope": "63Cu", "quadrupole_coupling_size_MHz": 6.04, "highest_NQR_line_MHz": 3.39}, "P1": {"Vzz_1e21_V_per_m2": -0.53, "asymmetry": 0.0}, "P2": {"Vzz_1e21_V_per_m2": 8.7, "asymmetry": 0.41}}}, "structure": {"origin_choice": 2, "cell": {"a": 5.799, "c": 7.311}, "sites": [["La", "2c", 0.25, 0.25, 0.025], ["Cu", "8j", 0.0228, 0.0228, 0.6725], ["P", "2c", 0.25, 0.25, 0.4703], ["P", "4f", 0.75, 0.25, 0.1562]], "relaxed_in": "r²SCAN", "starting_structure": "a measured one from the Crystallography Open Database"}, "ground_state": {"method": "r²SCAN", "program": "dft", "energy_above_hull_meV_per_atom": 11, "magnetic_order": "none"}, "notes_on_the_results": {"notes": ["By Löwdin's projections, Cu's d orbitals hold 9.75 electrons, and dxy + dx²−y² − (dxz + dyz)/2 − dz² is +0.02, with z along the axis of Vzz. These counts move charge from anions to cations, so they compare only between sites with like neighbours, and to about 0.03 electron. A positive imbalance makes Vzz more positive, but uneven p orbitals, which aren't counted, often outweigh it.", "At La, P1 and P2, a coarser mesh of k-points may change the gradient by up to a quarter, or by 0.04 × 10²¹ V/m² where it is small.", "Where the asymmetry is near 1, Vzz's sign and axis say little."]}, "run_times": {"this_property": ["r²SCAN single point with electric field gradients (16 atoms, 768 k-points): 16 s on 16 vCPUs (AMD EPYC).", "r²SCAN single point with electric field gradients (16 atoms, 360 k-points): 32 s on 4 vCPUs (AMD EPYC).", "r²SCAN single point (16 atoms, 360 k-points): 46 s on 4 vCPUs (AMD EPYC).", "Together these used 9.5 vCPU-minutes."]}}